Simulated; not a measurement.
{"formula": "Ba8IrPt2Ag", "space_group": "P2/m", "property": "orbital make-up of the electronic states", "method": {"name": "r²SCAN, with Löwdin's projections of the states", "program": "our DFT code", "known_error": "In our tests on 61 crystals, our DFT code and VASP agreed within 0.05 eV on a centre and 1 point on a share nine times in ten, but another choice of orbitals often changes a share by 10 to 60% of itself, and typically moves a centre by 0.1 eV, or by 0.3 for an early metal's d and 0.7 for a metal's p."}, "notes": ["Our DFT code projects the states on free atoms' orbitals, made orthogonal by Löwdin's method, and our own script averages over energy, so counts and shares are approximate.", "A shell's centre is the mean energy of the middle 80% of its filled states, over all its element's atoms, and its marks are the means around their 10% and 90% points. Its count includes its share of the bonds, so a formally empty shell has one too.", "Energies are from the Fermi level, and states are counted down to −12 eV, or −17 for Ba 5p. A shell may have gaps between its marks, so its centre is a mean and needn't be a level. Weight in a distant band can pull a mark far out, and the centre too.", "Densities of states are of both spins, and are converged to about 5%, except beside narrow peaks and in dips. Those at the Fermi level are averaged over about 0.1 eV, so beside a steep edge they take in its tail.", "The rest of the states lies in shells that aren't named, such as most elements' outer s, or in no orbital, as between the atoms. Most metals' empty p shells aren't projected on, so their neighbours' counts and shares take in part of that weight.", "The empty d shell of Ba is projected on for the shares, and not for the counts.", "The d shell of Ba is wide enough to take in part of the neighbours' states, so its weight at the Fermi level can be too high.", "These states are calculated without spin–orbit coupling, which would split Ba 5p, Ir 5d and Pt 5d."], "values": {"filled_shells": {"Ba 5p": {"electrons_per_atom": 6.0, "centre_eV": -14.11, "lower_mark_eV": -14.4, "upper_mark_eV": -13.9}, "Ir 5d": {"electrons_per_atom": 8.9, "centre_eV": -1.72, "lower_mark_eV": -1.9, "upper_mark_eV": -1.5}, "Pt 5d": {"electrons_per_atom": 9.5, "centre_eV": -2.85, "lower_mark_eV": -3.1, "upper_mark_eV": -2.6}, "Ag 4d": {"electrons_per_atom": 9.9, "centre_eV": -5.14, "lower_mark_eV": -5.2, "upper_mark_eV": -5.1}}, "states_at_the_fermi_level_per_eV_per_atom": 0.34, "mean_states_per_eV_per_atom_in_ranges_from_the_fermi_level": {"−1.5 to 0 eV": 0.52, "−0.3 to 0 eV": 0.42, "0 to 0.3 eV": 0.4, "0 to 1.5 eV": 1.15}, "shares_at_the_fermi_level_percent": {"Ba 5d": 62, "Ir 5d": 2, "Pt 5d": 2, "the rest": 35}, "states_at_the_fermi_level_per_eV_per_atom_of_its_element": {"Ba 5d": 0.32, "Ir 5d": 0.081, "Pt 5d": 0.034, "Ag 4d": 0.007}}, "structure": {"cell": {"a": 7.548, "b": 9.355, "c": 7.597, "beta": 90.51}, "sites": [["Ba", "2m", 0.2801, 0, 0.6985], ["Ba", "2n", 0.3022, 0.5, 0.6759], ["Ba", "4o", 0.2138, 0.2309, 0.1921], ["Ir", "1a", 0, 0, 0], ["Pt", "2l", 0.5, 0.2455, 0.5], ["Ag", "1b", 0, 0.5, 0]], "relaxed_in": "r²SCAN", "starting_structure": "a calculated one from the Alexandria database"}, "ground_state": {"method": "r²SCAN", "program": "our DFT code", "energy_above_hull_meV_per_atom": 21, "magnetic_order": "none"}, "notes_on_the_results": {"notes": ["Within 1.5 eV of the Fermi level the density of states, per eV and atom and averaged over about 0.1 eV, is highest (2.03) at +1.20 eV. Unaveraged, it is under 0.002, as in a gap or a very light band, from about −1.37 to −0.97 eV."]}, "run_times": {"this_property": ["Our DFT code, r²SCAN single point with density of states, 2 runs (12 atoms, 100 k-points, 567-point k-mesh for the density of states): 70 to 86 s each on 16 vCPUs (AMD EPYC).", "Of these, the runs added for the analysis of the shells (methods run: r²SCAN) used 19 vCPU-minutes.", "Of these, the runs added for the analysis of the Fermi level (methods run: r²SCAN) used 23 vCPU-minutes.", "A calculation may also rest on runs that weren't added for it."]}}